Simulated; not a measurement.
{"material": "amorphous Zr₆₇Ti₂₁Hf₁₂ oxide", "family": "optical oxide films and glasses", "design": {"base": "Zr", "second": "Ti", "second_percent": 21, "third": "Hf", "third_percent": 12, "fourth": null, "fourth_percent": 0}, "nominal_atomic_percent": {"Hf": 4.0, "O": 66.67, "Ti": 7.0, "Zr": 22.33}, "method": "One cell of this glass, which learned potentials quenched from the melt and DFT then relaxed. One cell's values scatter about the glass's. Springs kept the hot anions from pairing. So fast a quench leaves more disorder than a real glass has, and the composition may really crystallise or unmix. VASP then calculated the cells in r²SCAN+rVV10 at one k-point, without spin. A cell counts as relaxed if no force is over 0.15 eV/Å. A learned potential proposes how the ions follow a strain or a field, and directions in which it slides are pinned. That can leave one cell's modulus a fifth too high. The moduli are Voigt's averages, an upper bound. Neighbours are counted within 1.32 times the cation's usual distance to its three nearest anions, and their means are over the cations. The mean bond length averages each kind of bond's median. The formation energy is from the elements' crystals and molecules, whose runs had their own cutoff and k-meshes, with no correction. The electrons' responses are plain r²SCAN's. The spectrum is of independent electrons on a finer mesh, with the empty bands raised by HSE06's shift. Tauc's line is fitted where α is 30,000 to 200,000 per cm, and no gap is given where it ends well below the cells' lowest transitions. The index is at 633 nm, from ε∞ in a finite field, with that spectrum's dispersion.", "check_against_measurements": {"summary": "Against measurements on dense films and bulk glasses of oxides and oxynitrides, this method's mean error, and its root-mean-square error in a change, were: density 1% low and 5% (45 cases); Young's modulus 18% low and 21% (29 cases); index 1% high and 3% (34 cases); dielectric constant κ 3% low and 37% (76 cases); Tauc gap 13% low and 23% (31 cases, and 1 with no value). Over amorphous materials of all sorts, they were 1% high and 2% for 50 bond lengths, and 1% high and 13% for 53 coordination numbers. No formation energy or thermal conductivity was compared.", "properties": {"density": {"bar": "met", "least_change_taken_as_resolved": "12%"}, "Young's modulus": {"bar": "missed, with an error in a change of 21% (23% among films), against a bar of 11% and 64% for predicting no change", "least_change_taken_as_resolved": "26%"}, "refractive index": {"bar": "missed, with an error in a change of 4.1% among films, against a bar of 3.5% and 19% for predicting no change", "least_change_taken_as_resolved": "7%"}, "dielectric constant κ": {"bar": "missed, with an error in a change of 37% (45% among films), against a bar of 15% and 90% for predicting no change", "least_change_taken_as_resolved": "57%"}, "Tauc gap": {"bar": "missed, with an error in a change of 23%, against a bar of 9% and 39% for predicting no change", "least_change_taken_as_resolved": "26%"}, "mean bond length": {"bar": "missed, with an error in a change of 2.7% among films, against a bar of 2% and 22% for predicting no change", "least_change_taken_as_resolved": "4%"}, "mean coordination number": {"bar": "missed, with an error in a change of 13% (15% among films), against a bar of 10% and 69% for predicting no change", "least_change_taken_as_resolved": "17%"}}}, "known_limit": "In the comparison with measurements, five of nine films with much La or Zr had a calculated κ of 1.6 to 1.8 times the measured one, though two of LaLuO₃ had a third too little. So a rise in κ that comes from adding either may not be real.", "atoms_in_the_cell": {"Hf": 4, "O": 68, "Ti": 7, "Zr": 23}, "density_g_per_cm3": 5.667, "youngs_modulus_gpa": 129.28, "mean_coordination": 6.294, "mean_bond_length_angstrom": 2.086, "formation_energy_ev_per_atom": -3.593, "static_dielectric_constant": 23.882, "refractive_index": 2.218, "tauc_gap_ev": 4.472, "bulk_modulus_gpa": 127.349, "shear_modulus_gpa": 48.572, "electronic_dielectric_constant": 4.73, "hse06_gap_between_levels_at_gamma_ev": 4.303, "failures": [], "structure_from_the_learned_potential": {"cubic_cell_side_angstrom": 10.759, "positions_angstrom": {"Hf": [[9.509, 3.301, 2.437], [2.023, 7.407, 3.944], [7.377, 6.338, 4.791], [9.598, 1.07, 7.574]], "O": [[3.157, 7.428, 8.08], [7.616, 3.074, 1.755], [2.49, 6.422, 5.674], [3.157, 8.984, 5.18], [5.588, 10.131, 8.473], [9.663, 9.16, 2.434], [4.297, 0.814, 4.868], [8.292, 9.242, 10.613], [4.256, 2.3, 10.114], [5.612, 10.74, 2.586], [2.924, 1.97, 7.516], [3.192, 1.316, 2.205], [9.247, 1.162, 9.608], [1.29, 2.095, 9.724], [3.0, 9.998, 8.232], [0.759, 4.9, 10.151], [6.323, 7.99, 3.894], [7.436, 7.893, 1.704], [10.067, 2.787, 4.346], [10.19, 5.238, 5.615], [0.774, 0.518, 3.477], [0.835, 5.347, 7.649], [1.986, 2.725, 4.724], [9.549, 3.132, 0.235], [7.839, 10.334, 3.848], [1.745, 5.195, 3.546], [3.959, 10.624, 10.597], [8.97, 7.025, 3.803], [5.137, 2.96, 1.483], [7.884, 5.216, 6.514], [2.665, 7.862, 10.601], [8.403, 10.161, 7.842], [5.895, 9.68, 5.726], [0.753, 7.313, 2.33], [0.006, 7.595, 10.555], [6.942, 3.072, 9.67], [5.496, 2.043, 7.36], [2.491, 9.18, 2.642], [3.993, 7.257, 3.468], [0.19, 2.633, 6.911], [5.508, 5.0, 8.674], [6.527, 2.059, 4.491], [3.19, 4.685, 1.113], [0.549, 8.477, 5.074], [9.948, 5.1, 1.865], [8.541, 6.19, 0.189], [8.292, 2.566, 6.835], [8.112, 4.294, 4.091], [5.563, 6.992, 6.168], [9.079, 1.004, 1.537], [2.953, 4.184, 6.701], [8.329, 7.957, 5.978], [3.072, 4.967, 9.123], [6.188, 5.577, 3.279], [0.71, 2.694, 1.892], [5.365, 8.397, 0.425], [4.216, 3.556, 3.876], [9.816, 0.257, 5.637], [5.855, 7.665, 8.71], [1.776, 0.236, 5.786], [5.82, 5.847, 0.545], [6.626, 0.722, 0.451], [0.383, 10.184, 0.029], [9.165, 4.904, 8.732], [5.408, 4.316, 6.164], [0.256, 10.398, 7.994], [8.454, 7.641, 8.588], [0.339, 7.842, 7.995]], "Ti": [[6.129, 0.315, 4.324], [7.837, 2.034, 0.05], [9.765, 4.856, 10.487], [4.655, 1.1, 1.017], [4.886, 8.188, 5.001], [9.051, 3.753, 5.584], [0.477, 1.356, 5.013]], "Zr": [[1.343, 8.746, 1.045], [2.723, 0.008, 3.857], [4.137, 2.667, 5.803], [7.785, 10.152, 1.74], [4.26, 8.77, 9.467], [1.699, 9.284, 6.901], [4.157, 5.731, 7.314], [9.85, 9.185, 9.267], [6.161, 3.561, 3.151], [4.662, 4.301, 10.576], [1.581, 6.579, 9.296], [6.922, 8.926, 7.402], [0.113, 1.411, 0.352], [1.416, 4.682, 5.441], [9.63, 6.287, 7.393], [7.122, 7.454, 10.334], [4.224, 0.939, 8.63], [9.434, 9.113, 4.511], [6.703, 3.676, 7.676], [5.495, 7.158, 2.11], [9.453, 7.107, 1.856], [2.599, 3.501, 2.569], [1.661, 3.426, 8.356]]}}, "structure_relaxed_by_dft": {"cubic_cell_side_angstrom": 10.746, "positions_angstrom": {"Hf": [[9.497, 3.283, 2.434], [2.018, 7.376, 3.95], [7.351, 6.332, 4.786], [9.599, 1.075, 7.558]], "O": [[3.12, 7.443, 8.058], [7.605, 3.086, 1.731], [2.494, 6.408, 5.681], [3.154, 8.967, 5.18], [5.599, 10.12, 8.473], [9.664, 9.141, 2.416], [4.304, 0.809, 4.856], [8.27, 9.234, 10.606], [4.257, 2.308, 10.103], [5.615, 10.741, 2.589], [2.929, 1.97, 7.501], [3.189, 1.312, 2.204], [9.261, 1.12, 9.601], [1.316, 2.084, 9.734], [3.012, 10.007, 8.209], [0.751, 4.883, 10.119], [6.316, 7.986, 3.889], [7.423, 7.882, 1.702], [10.071, 2.8, 4.35], [10.168, 5.247, 5.599], [0.773, 0.511, 3.444], [0.831, 5.35, 7.631], [1.99, 2.717, 4.725], [9.553, 3.11, 0.222], [7.832, 10.296, 3.85], [1.743, 5.185, 3.562], [3.956, 10.625, 10.576], [8.942, 7.018, 3.792], [5.127, 2.963, 1.477], [7.868, 5.209, 6.502], [2.643, 7.854, 10.592], [8.396, 10.159, 7.822], [5.893, 9.67, 5.729], [0.741, 7.281, 2.351], [10.728, 7.569, 10.565], [6.967, 3.057, 9.64], [5.503, 2.041, 7.336], [2.485, 9.15, 2.649], [3.988, 7.242, 3.477], [0.212, 2.631, 6.931], [5.509, 4.989, 8.666], [6.54, 2.063, 4.487], [3.181, 4.705, 1.126], [0.554, 8.459, 5.073], [9.937, 5.078, 1.847], [8.508, 6.163, 0.186], [8.3, 2.569, 6.815], [8.103, 4.292, 4.066], [5.571, 6.992, 6.163], [9.069, 1.011, 1.549], [2.957, 4.187, 6.703], [8.329, 7.93, 5.98], [3.072, 4.984, 9.112], [6.173, 5.573, 3.27], [0.712, 2.698, 1.894], [5.349, 8.405, 0.435], [4.216, 3.538, 3.863], [9.806, 0.268, 5.622], [5.808, 7.641, 8.7], [1.777, 0.23, 5.759], [5.808, 5.849, 0.537], [6.62, 0.72, 0.455], [0.396, 10.16, 0.016], [9.152, 4.903, 8.715], [5.407, 4.326, 6.143], [0.263, 10.388, 7.972], [8.419, 7.642, 8.585], [0.32, 7.84, 7.998]], "Ti": [[6.134, 0.32, 4.323], [7.837, 2.026, 0.047], [9.747, 4.84, 10.471], [4.651, 1.121, 1.011], [4.88, 8.191, 5.008], [9.032, 3.76, 5.563], [0.484, 1.342, 4.987]], "Zr": [[1.316, 8.719, 1.066], [2.724, 0.003, 3.846], [4.137, 2.666, 5.795], [7.774, 10.132, 1.738], [4.235, 8.766, 9.468], [1.703, 9.259, 6.907], [4.154, 5.739, 7.311], [9.825, 9.2, 9.262], [6.158, 3.562, 3.141], [4.642, 4.316, 10.564], [1.567, 6.575, 9.29], [6.909, 8.911, 7.408], [0.128, 1.395, 0.361], [1.403, 4.667, 5.464], [9.608, 6.295, 7.378], [7.096, 7.438, 10.321], [4.232, 0.943, 8.617], [9.425, 9.079, 4.5], [6.705, 3.678, 7.661], [5.479, 7.166, 2.112], [9.434, 7.08, 1.841], [2.577, 3.505, 2.572], [1.664, 3.415, 8.354]]}}, "run_times": ["melt and quench on the learned potential PET-MAD-S 1.6 (with VASP's single points, to correct its pressure), 6 runs (99 to 102 atoms): 3,652 to 10,370 s each on 4 vCPUs (AMD EPYC, Intel Xeon).", "r²SCAN+rVV10 relaxation in VASP, 6 runs (99 to 102 atoms): 322 to 506 s each on 16 vCPUs (AMD EPYC, Intel Xeon).", "r²SCAN response to a field in VASP, 4 runs (99 to 102 atoms): 1,160 to 2,588 s each on 16 vCPUs (AMD EPYC, Intel Xeon).", "r²SCAN+rVV10 force constants in VASP, 4 runs (99 to 102 atoms): 667 to 1,468 s each on 16 vCPUs (AMD EPYC, Intel Xeon).", "r²SCAN+rVV10 elastic constants in VASP, 6 runs (99 to 102 atoms): 900 to 2,847 s each on 16 vCPUs (AMD EPYC).", "HSE06 levels in VASP, 4 runs (99 to 102 atoms): 188 to 231 s each on 16 vCPUs (AMD EPYC, Intel Xeon).", "r²SCAN optical spectrum in VASP, 4 runs (99 to 102 atoms): 529 to 945 s each on 16 vCPUs (AMD EPYC, Intel Xeon)."]}